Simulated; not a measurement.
{"step": "MoO(OH)Br2* + H* → MoOBr2* + H2O*", "face": "Mo(321)", "about": "Part of a network of reactions for the thermal atomic layer deposition of Mo on itself. The slab was cut from the crystal at rev-vdW-DF2's lattice (a = 3.149 Å), and is 8.2 Å thick, with its lowest 45% of atoms held. It has narrow (110) terraces, between close-packed steps. In rev-vdW-DF2's tests of this slab with Cl, CO and an adatom, a finer k-mesh than the energies' moved an energy of adsorption by up to 0.02 eV (0.9%), a wider cell (where the site was the same) by 0.010 eV (0.5%), and more held layers by 0.007 eV (0.4%), where the percentages are of those energies' mean size.", "method": "Plane-wave PAW DFT in our DFT code. rev-vdW-DF2 made the structures and vibrations, from starts that learned potentials proposed, and r²SCAN+rVV10, optB88-vdW and RPBE are single points on those structures. optB88-vdW is close kin to rev-vdW-DF2, so their agreement shows little, and RPBE has no dispersion, so it binds large fragments too weakly. A star marks what is adsorbed. Each fragment is alone in its cell on a clean face, where a film that grows is crowded and rough. Energies are electronic, with no zero-point energy unless they say so. The slab is Mo66, with its lowest 30 atoms held, in a cell of 1.11 nm² by 25 Å, with a dipole correction. Its k-mesh is 2×2 shifted for structures and 3×3 for energies, which are extrapolated from a Gaussian smearing of 0.2 eV. Each energy had a search for lower electronic states. rev-vdW-DF2's also tested for a magnet, and the other methods have spin only where it found one. Wavenumbers are with the slab held still, so by the reduced mass the stretch of a bond to one of its atoms is too low, by up to about half where that atom is much the lighter. Reactants and products are each at their lowest found, and apart, from runs that aren't among those timed here. Atoms count as bonded within 1.22 times the sum of their covalent radii plus 0.1 Å, and hollows of different stacking aren't told apart.", "search": "The learned potential PET-MAD began 36 scans and 80 guesses with the bonds half made, and refined the lowest. Another learned potential climbed from 32 copies of the lowest tops. DFT tried 3 of the lowest paths, and a lower one may exist. Moves between sites and conformers are taken to be faster than the step. One calculator jumped between all these structures, which is the likely cause of any warning on its trajectory's energy.", "known_errors": ["Against 15 barriers of small molecules on Ru, Rh, Ir and NiAl, derived from measurements (three are those of functionals that match molecular beams, one of them RPBE), the mean absolute error was 0.41 eV (46% of the mean size) in rev-vdW-DF2, 0.50 (55%) in r²SCAN+rVV10, 0.35 (39%) in optB88-vdW and 0.16 (18%) in RPBE. On average rev-vdW-DF2 put the 7 from the gas 0.56 eV (77%) too low, the 5 splittings on the surface 0.29 eV (31%) too low and the 3 recombinations 0.28 eV (22%) too high. In rev-vdW-DF2, 29 differences between them of over 0.2 eV (0.87 on average) were 58% off, and 86% had the right sign. So rev-vdW-DF2 missed our pass mark (0.2 eV and 25%, with differences under 50% off and 85% right in sign). RPBE met it. Trends between faces are barely tested. No measured case had a halogen, a precursor or a large ligand, or was on Mo or a silicide.", "In all 26 whole reactions that were checked against tabulated enthalpies (of metal halides, carbonyls and RuO₄), all four methods put the way from the gaseous precursor to the film too far uphill, by a mean 1.6 to 1.9 eV a molecule (47% to 57% of the mean size). Their spread doesn't show this error, and how it's shared among the steps is unknown.", "A random 162 steps were searched again on PET-MAD alone, about three times as hard and from another seed. In rev-vdW-DF2 its top was over 0.1 eV lower (about 14% of a typical barrier) in 24, and that much higher in 11. Only 10 of the lower ones were converged saddles that lead to the products, and those were at most 0.5 eV lower.", "As a test of the program alone, VASP made r²SCAN+rVV10 single points on the same structures for 1099 steps of smaller fragments without spin. Its barriers differed from our DFT code's by a mean 0.004 eV (0.6% of their mean size), and by at most 0.03."], "outcome": "On the lowest proposed path DFT couldn't converge this step's saddle, so the barrier is only an estimate, which may be too high or too low. The top is no stationary point: DFT relaxed it with its reacting coordinates held where PET-MAD's path was highest, and with springs on any other bond within the adsorbate that was about to part. ", "reaction_energy_eV": {"rev-vdW-DF2": 1.21, "r²SCAN+rVV10": 1.33, "optB88-vdW": 1.23, "RPBE": 1.06, "range": "0.27 eV, 22% of their mean size (0.12 eV without RPBE)", "signs": "agree"}, "in_rev-vdW-DF2": {"apart": {"MoO(OH)Br2*": "Mo to 5 Mo; Br to 3 Mo; Br to 2 Mo; O to 1 Mo; O to 2 Mo", "H*": "H to 2 Mo", "MoOBr2*": "Mo to 6 Mo; Br to 1 Mo; Br to 2 Mo; O to 3 Mo", "H2O*": "O to 1 Mo"}, "at_the_top": {"bonds_to_the_slab_Å": {"Mo1–Mo(s)": [2.5, 2.57, 2.71, 2.88, 3.1, 3.14], "Br2–Mo(s)": [2.7, 2.74, 2.98], "Br3–Mo(s)": [2.76, 2.78, 2.89], "O4–Mo(s)": [2.15, 2.21], "O6–Mo(s)": [2.01, 2.08], "H7–Mo(s)": [1.95, 2.05, 2.06]}, "own_bonds_Å": {"Mo1–Br2": 3.04, "Mo1–Br3": 3.04, "O4–H5": 0.97, "Mo1–O6": 2.06}, "bader_charge_e": -2.33, "bader_charges_e": {"Mo1": 0.51, "Br2": -0.53, "Br3": -0.56, "O4": -1.14, "H5": 0.58, "O6": -1.09, "H7": -0.12}, "work_function_eV": {"clean": 4.45, "with_it": 4.17}, "d_band_centre_of_the_bonded_atoms_when_clean_eV": -0.18, "largest_move_of_a_slab_atom_Å": 0.2, "wavenumbers_cm-1": "731i 89i 28i 31 54 77 87 113 129 133 144 179 302 310 361 475 501 568 691 1021 3664", "structure_Å": "Mo1 0.00 0.00 0.78; Br2 2.89 -0.46 1.61; Br3 0.82 2.69 1.93; O4 -0.04 -3.83 1.75; H5 -0.39 -4.22 2.57; O6 -1.54 -1.16 1.51; H7 -0.89 -4.45 0.86; Mo(s) -1.00 -0.06 -1.51; Mo(s) 0.97 -1.94 -1.44; Mo(s) -0.07 2.30 -0.65; Mo(s) 2.00 0.46 -0.77; Mo(s) -0.99 -2.63 0.15; Mo(s) -2.97 -0.81 0.14; Mo(s) 4.00 -1.45 -0.68; Mo(s) 4.93 0.97 -0.01; Mo(s) 0.89 4.75 0.07; Mo(s) 2.95 2.89 -0.01; Mo(s) 0.99 -4.68 0.07; Mo(s) -2.03 -5.08 -0.73"}}, "notes": ["Past the top further bonds part, to give MoO* + H2O* + 2 Br*, so the path doesn't end at the equation's products, and any backward rate follows only from detailed balance."], "doubts": ["Some of these results are doubtful; see the notes after them."], "notes_on_the_results": {"doubts": ["MoOBr2* has a pose 0.39 eV lower in rev-vdW-DF2 that counts as broken, though its Mo–Br distance is only 3.41 Å, so its energy depends on where a bond is taken to end."]}, "run_times": ["a search for a fragment's poses with the learned potential PET-MAD (72 atoms): 526 s on 16 vCPUs (Intel Xeon).", "a search for a step's saddles with the learned potential PET-MAD (73 atoms): 2,146 s on 16 vCPUs (Intel Xeon).", "rev-vdW-DF2 search for a saddle and its ends in our DFT code, with the learned potential PET-MAD choosing the steps (73 atoms): 3,335 s on 16 vCPUs (AMD EPYC).", "rev-vdW-DF2 relaxation of a slab in our DFT code (66 atoms): 29 s on 16 vCPUs (AMD EPYC).", "rev-vdW-DF2 single point on a slab in our DFT code, with a search for lower electronic states, 3 runs (66 to 73 atoms): 16 to 837 s each on 16 vCPUs (AMD EPYC, Intel Xeon).", "r²SCAN+rVV10 single point on a slab in our DFT code, with a search for lower electronic states, 2 runs (66 to 73 atoms): 117 to 171 s each on 16 vCPUs (AMD EPYC).", "optB88-vdW single point on a slab in our DFT code, with a search for lower electronic states, 2 runs (66 to 73 atoms): 36 to 59 s each on 16 vCPUs (AMD EPYC).", "RPBE single point on a slab in our DFT code, with a search for lower electronic states, 2 runs (66 to 73 atoms): 34 to 42 s each on 16 vCPUs (AMD EPYC).", "searches for saddles and their ends with a learned potential, and not DFT (73 atoms): 9 s on one shared H100.", "rev-vdW-DF2 force constants of an adsorbate by finite differences in our DFT code, 2 runs (73 atoms): 358 to 380 s each on 16 vCPUs (AMD EPYC)."]}